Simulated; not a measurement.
{"formula": "SrCu2Zn2", "space_group": "C2/c", "property": "plasma frequency and Fermi velocity", "method": {"name": "r²SCAN", "program": "The DFT code and BoltzTraP2 26.3.1", "known_error": "In our tests on 28 metals, its plasma frequencies missed the measured ones by 13% in the median and were mostly too high, most of all in the magnets Fe and FeSn, at 1.7 and 2.6 times the measured."}, "notes": ["BoltzTraP2 interpolated the bands from 2380 irreducible k-points. The sums over the Fermi surface are at 300 K, without spin–orbit coupling. The plasma frequency is Drude's, unscreened. All electrons are taken to have one mean free path λ, which isn't calculated. Correlations that make electrons heavier are left out."], "structure": {"cell": {"a": 11.216, "b": 5.783, "c": 7.649, "beta": 128.13}, "sites": [["Sr", "4e", 0, 0.119, 0.25], ["Cu", "8f", 0.0771, 0.3916, 0.9635], ["Zn", "8f", 0.2027, 0.3468, 0.7871]], "relaxed_in": "r²SCAN", "starting_structure": "a calculated one from the Alexandria database"}, "values": {"plasma_frequency_eV": 4.41, "rms_fermi_velocity_1e5_m_per_s": 5.94, "resistivity_times_mean_free_path_1e-16_ohm_m2": 16.0, "lowest_plasma_frequency_eV": 4.08, "highest_plasma_frequency_eV": 4.92, "resistivity_times_mean_free_path_along_best_axis_1e-16_ohm_m2": 13.4, "resistivity_times_mean_free_path_along_worst_axis_1e-16_ohm_m2": 17.7}, "ground_state": {"method": "r²SCAN", "program": "dft", "energy_above_hull_meV_per_atom": 54, "magnetic_order": "none"}, "notes_on_the_results": {"notes": ["The plasma frequency is 4.92 eV at 8° from the normal to the bc plane, 4.19 along b and 4.08 at 8° from c, with a root mean square of 4.41. On their own k-mesh, these sums have 0.41 states per eV and atom at the Fermi level.", "The resistivity times λ is 13.4 × 10⁻¹⁶ Ω m² at 10° from the normal to the bc plane, 17.6 along b and 17.7 at 10° from c, with a harmonic mean of 16.0."]}, "run_times": {"this_property": ["r²SCAN single point with band energies, 8 runs (10 atoms, 245 k-points): from 8 s (bands at 114 k-points) to 36 s (bands at 1,190 k-points) on 16 vCPUs (AMD EPYC), summing to 2.9 min.", "BoltzTraP2, band interpolation and Boltzmann transport, 4 runs (10 atoms): from 5 s (5 bands, 114 irreducible k-points) to 30 s (6 bands, 2,380 irreducible k-points) on 4 vCPUs (AMD EPYC), summing to 55 s.", "Together these used 51 vCPU-minutes."]}}